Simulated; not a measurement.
{"formula": "NbPdAl", "space_group": "I4mm", "property": "Bader charges", "method": {"name": "r²SCAN, with Bader's analysis of the density", "program": "our DFT code", "known_error": "In our tests on over 100 crystals, our DFT code's and VASP's mean charges of an element differed by 0.01 e in the median, and by about 0.3 e at most, in perchlorates, where our DFT code's match a calculation with all the electrons."}, "notes": ["A Bader charge is not an oxidation state: in a salt it's usually smaller, and in an alloy it also counts how the atoms share the space.", "Our own script averages the atoms' charges, and gives any maximum of the density on a bond between two like atoms of a non-metal or metalloid to those atoms.", "Electrons between the atoms, as in an electride, count as an atom's unless the density has a maximum there."], "structure": {"cell": {"a": 2.888, "c": 11.142}, "sites": [["Nb", "2a", 0, 0, 0], ["Pd", "2a", 0, 0, 0.3144], ["Al", "2a", 0, 0, 0.6734]], "relaxed_in": "r²SCAN", "starting_structure": "a calculated one from the Alexandria database"}, "values": {"mean_charges_e": {"Nb": 0.37, "Pd": -1.47, "Al": 1.1}, "mean_basin_volumes_Å3": {"Nb": 17.0, "Pd": 20.2, "Al": 9.3}}, "ground_state": {"method": "r²SCAN", "program": "our DFT code", "energy_above_hull_meV_per_atom": 17, "magnetic_order": "none"}, "run_times": {"this_property": ["Our DFT code, r²SCAN single point with Bader charges (3 atoms, 4,608 k-points): 15 s on 4 vCPUs (AMD EPYC)."]}}